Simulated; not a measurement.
{"formula": "Li2PaCoH8", "space_group": "P2/m", "property": "optical response and colour of a metal", "method": {"name": "r²SCAN", "program": "dft", "known_error": "In our tests on 21 metals, its reflectance near 633 nm missed the measured one by 4 percentage points in the median, but by 19 to 28 in copper, TiN and AuAl₂, and in an earlier test by 38 in VN."}, "notes": ["The spectrum is that of independent particles, without local fields or spin–orbit coupling. The free electrons' damping isn't calculated, but taken as 0.1 eV. The transitions between bands are smeared by 0.1 eV, and their lifetimes, which would smooth peaks and dips, are left out.", "A reflectance is a flat surface's at normal incidence, and the colour is that of its mirror reflection in daylight. They and ε are means over polarisations. The film is free-standing and has that mean ε, and the sunlight is AM1.5G. The sphere is far smaller than the wavelength, and a value for a range is a mean over photon energy. The dip is the lowest clear local minimum from 390 to 750 nm, and its place is only rough.", "These are the figures of the magnetic order that is given, and can change much with that order. The plasma energy and colour can be far off if the moments are false. Correlation, which makes the electrons of a narrow f band heavier, is left out, so the real plasma energies are probably lower. r²SCAN misplaces the f levels of Pa, so the transitions from or to them are unreliable.", "The lowest plasmon is taken as the first energy at which ε₁ rises through zero with an ε₂ under 2, or under 5 if that zero is sharp. The strongest peak of energy loss can lie far higher. Over 8 eV ε₁ often grazes zero, so the plasmon can be many eV wide, and another zero could have counted. Its energy hasn't been tested against measurement.", "The remaining notes are on the crystal's structure and ground state.", "Few compounds of Pa have been made, so a missing competing phase is likelier than usual.", "A partly filled 5f shell has several states in r²SCAN, and a calculation can end in one that is up to 0.1 eV per atom above the lowest, with another gap and another ranking of the magnetic orders. In our tests, r²SCAN's volumes for metals with moments on uranium, plutonium or americium ran from 6% too small to 15% too large.", "The ground state's moments on protactinium are the spins alone, without the orbital moments that spin–orbit coupling brings. The real moments on protactinium, and their order, may be quite different, and in many such metals they vanish.", "DFT can miss strong correlation in the 5f bands of protactinium, so the real states at the Fermi level may be quite different.", "r²SCAN can give a metal moments that are too large, or that the real one lacks, and can choose the wrong order."], "caution": "The crystal's structure or ground state is in some doubt; see the notes after the results.", "structure": {"cell": {"a": 4.413, "b": 4.289, "c": 5.225, "beta": 104.34}, "sites": [["Li", "2m", 0.434, 0, 0.72], ["Pa", "1b", 0, 0.5, 0], ["Co", "1h", 0.5, 0.5, 0.5], ["H", "2m", 0.2061, 0, 0.9604], ["H", "2n", 0.4391, 0.5, 0.7916], ["H", "4o", 0.2435, 0.2522, 0.3991]], "relaxed_in": "r²SCAN", "starting_structure": "a calculated one from the Alexandria database"}, "values": {"unscreened_plasma_energy_of_free_electrons_eV": 1.58, "least_unscreened_plasma_energy_over_polarisations_eV": 1.16, "polarisation_of_plasmon_and_onset": "in the direction in which the crystal conducts best", "lowest_plasmon_eV": 17.05, "interband_onset_eV": null, "reflectance_percent": {"450 nm": 18, "550 nm": 13, "633 nm": 11, "650 nm": 12}, "permittivity_at_633_nm": {"ε1": 2.8, "ε2": 1.7}, "dip_in_reflectance": {"wavelength_nm": 620, "reflectance_percent": 11}, "interband_ε2": {"0.5 eV": 23, "0.75 eV": 12, "1 eV": 6.4, "1.25 eV": 5.1, "1.5 eV": 3.7, "2 eV": 1.5, "3 eV": 1.8, "5 eV": 5.8}, "colour_CIELAB": {"L*": 43, "a*": 1, "b*": -12, "C*": 12}, "sunlight_absorbed_by_an_opaque_piece_percent": 76, "daylight_through_a_10_nm_film_percent": 86, "width_of_hyperbolic_range_eV": 0.0, "absorption_of_a_small_sphere_in_water_um2_per_um3": {"400 to 700 nm": 5.6, "700 to 1350 nm": 14}, "mean_interband_ε2_from_800_to_2500_nm": 9.1}, "ground_state": {"method": "r²SCAN", "program": "dft", "energy_above_hull_meV_per_atom": 64, "magnetic_order": "ferromagnetic", "kind_of_order_is_decided_in_this_method": false}, "notes_on_the_results": {"notes": ["The free electrons' plasma energy is 1.58 eV (2.2 at 28° from c, 1.2 along b and 1.2 at 14° from a). The plasmon is given for light polarised in the direction in which the crystal conducts best. That polarisation's ε₁ first rises through zero at 1.49 eV, but with an ε₂ of 3.7 that is too damped to count as a plasmon. With such a loss a zero counts only if its width is under a fifth of its energy, and this one's width is more than that energy. The lowest zero that is sharp, or has little loss, is the plasmon at 17.05 eV.", "Up to 8 eV, the mean ε₂ of the transitions between bands has a local peak of 6.8 at 4.5 eV. For light polarised in the direction in which the crystal conducts best, the ε₂ of the transitions between bands is already over 1 at 0.3 eV, the lowest energy that is looked at, so no onset is given. A clear window, in which it stays under 1 just above the plasmon, is looked for only where the plasmon lies under 5 eV.", "At 633 nm, depending on the polarisation, the reflectance runs from 10 to 14%, a contrast of 4 points.", "Between 0.5 and 5 eV, a small sphere of it in water absorbs with its most prominent peak at 1.33 eV, where its cross-section for each volume is 17 μm² per μm³ and ε is −1.3 + 4.4i for the polarisation that absorbs most. By 5 eV that cross-section has risen further, to 41. The sphere's plasmon needs ε₁ near −3.5 and a small ε₂.", "From 0.3 eV, the lowest energy that is looked at, to 1.49 eV, ε₁ is negative for one polarisation and positive for another. But to count as hyperbolic it has to be larger in size than ε₂ in both, and no such range is 0.05 eV wide. Within that stretch it comes nearest at 1.10 eV, where ε is −4.0 + 6.3i nearly perpendicular to the ab plane and 3.7 + 5.9i at 7° from a.", "The remaining notes are on the crystal's structure and ground state.", "The magnetic order is undecided, since the lowest states are too close to rank with confidence.", "Spin–orbit coupling takes the ground state's density of states at the Fermi level from 0.18 to 0.24 per eV per atom."]}, "run_times": {"this_property": ["r²SCAN single point with independent-particle optics (12 atoms, 960 k-points, 53 empty bands, k·p interpolation between the k-points, spin-polarised): 6.3 min on 16 vCPUs (AMD EPYC)."]}}